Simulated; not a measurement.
{"formula": "USnCl6", "space_group": "P-31c", "property": "Bader charges", "method": {"name": "r²SCAN+U (U = 1 eV on uranium), with Bader's analysis of the density", "program": "our DFT code", "known_error": "In our tests on over 100 crystals, our DFT code's and VASP's mean charges of an element differed by 0.01 e in the median, and by about 0.3 e at most, in perchlorates, where our DFT code's match a calculation with all the electrons."}, "notes": ["A Bader charge is not an oxidation state: in a salt it's usually smaller, and in an alloy it also counts how the atoms share the space.", "Our own script averages the atoms' charges, and gives any maximum of the density on a bond between two like atoms of a non-metal or metalloid to those atoms.", "The values leave out spin–orbit coupling.", "The remaining notes are on the crystal's structure and ground state.", "The ground state's moments on uranium are the spins alone, without the orbital moments that spin–orbit coupling brings. The real moments on uranium, and their order, may be quite different, or they may vanish.", "In our tests on UO₂, CeO₂ and CeF₃, the gap in r²SCAN+U was about 1 to 3 eV too narrow (against the measured gaps in Chen and Kaltsoyannis, J. Phys. Chem. C 126, 11426, 2022; Lukens et al., Chemical Science, 2023; and Itoh et al., Journal of Luminescence, 2009).", "With spin–orbit coupling a gap in r²SCAN+U is usually too narrow, so it needn't be nearer the real one than the gap without.", "r²SCAN+U can choose the wrong magnetic order, or give one to a crystal that really has none."], "caution": "The crystal's structure or ground state is in some doubt; see the notes after the results.", "structure": {"cell": {"a": 6.685, "c": 12.716}, "sites": [["U", "2c", "1/3", "2/3", 0.25], ["Sn", "2b", 0, 0, 0], ["Cl", "12i", 0.0081, 0.351, 0.1285]], "relaxed_in": "r²SCAN+U (U = 1 eV on uranium)", "starting_structure": "a calculated one, made by putting other elements into a structure from the Materials Project or the Crystallography Open Database and relaxing it with the learned potential PET-OMat"}, "values": {"mean_charges_e": {"U": 2.44, "Sn": 1.41, "Cl": -0.64}, "mean_basin_volumes_Å3": {"U": 19.2, "Sn": 22.3, "Cl": 33.5}}, "ground_state": {"method": "r²SCAN+U", "program": "our DFT code", "energy_above_hull_meV_per_atom": 27, "magnetic_order": "ferromagnetic", "kind_of_order_is_decided_in_this_method": false}, "notes_on_the_results": {"notes": ["The remaining notes are on the crystal's structure and ground state.", "The magnetic order is undecided, since the lowest states are too close to rank with confidence.", "The gap depends on the order: in r²SCAN+U and on the same k-points, another state, with opposed spins and no net moment, has a gap that is 0.16 eV wider."]}, "run_times": {"this_property": ["Our DFT code, r²SCAN+U single point with Bader charges (16 atoms, 108 k-points, spin-polarised): 16 s on 16 vCPUs (AMD EPYC)."]}}